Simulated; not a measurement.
{"series": "Capture at the levels of V_Zn in wurtzite ZnO", "what_changes": "the charge", "about": "These values are gathered from the members' own records, and the series may have further members that aren't given here. A pair of members is compared in the methods that have both. The methods disagree on it if two put it in opposite orders, each by more than any stated margin, and it's otherwise too close to tell if one is within that margin. Signs are counted likewise. A percentage is null where the mean size is within the margin. Agreement between methods doesn't show that they're right.", "quantities": [{"quantity": "the level above the valence band, in eV", "methods_and_checks": ["DFT, in supercells of 120 to 224 sites, with the screened hybrid HSE06, r²SCAN with 1/ε∞ of exact exchange (DD-r²SCAN), the middle-range hybrid HISS and plain r²SCAN. Each has its own band edges and its own curves, along the line between the two charges' minima. A small v is a vacancy. HSE06's levels passed their lab check, missing 55 measured ones, mostly in Si, Ge and GaN, by 0.13 eV on average (10% of the gap), while HISS's and r²SCAN's failed it. HSE06's differences within a host missed by 0.14 eV, nearly their own mean size, its only three in oxides were about 0.4 eV too shallow, and no gate oxide or silicon nitride was checked."], "members": [{"member": "(+3/+2)", "HSE06": 0.68, "DD-r²SCAN": 0.93, "HISS": 0.72, "r²SCAN": 0.22}, {"member": "(+2/+1)", "HSE06": 1.4, "DD-r²SCAN": 1.58, "HISS": 1.49, "r²SCAN": 0.81}], "agreement": {"margin": 0.03, "all methods": {"on_each_member's_sign": {"disagree": 0}, "on_each_pair's_order": {"agree": 1, "disagree": 0}}, "DD-r²SCAN against HSE06": {"on_each_member's_sign": {"disagree": 0}, "on_each_pair's_order": {"agree": 1, "disagree": 0}, "mean_difference": 0.215, "mean_absolute_difference_as_percent_of_the_mean_size": 20.7, "mean_absolute_difference_in_changes_between_members_as_percent_of_their_mean_size": 9.7}, "HISS against HSE06": {"on_each_member's_sign": {"disagree": 0}, "on_each_pair's_order": {"agree": 1, "disagree": 0}, "mean_difference": 0.065, "mean_absolute_difference_as_percent_of_the_mean_size": 6.2, "mean_absolute_difference_in_changes_between_members_as_percent_of_their_mean_size": 6.9}, "r²SCAN against HSE06": {"on_each_member's_sign": {"disagree": 0}, "on_each_pair's_order": {"agree": 1, "disagree": 0}, "mean_difference": -0.525, "mean_absolute_difference_as_percent_of_the_mean_size": 50.5, "mean_absolute_difference_in_changes_between_members_as_percent_of_their_mean_size": 18.1}}}, {"quantity": "the mean of the two charges' relaxation energies, in eV", "methods_and_checks": ["DFT, in supercells of 120 to 224 sites, with the screened hybrid HSE06, r²SCAN with 1/ε∞ of exact exchange (DD-r²SCAN), the middle-range hybrid HISS and plain r²SCAN. Each has its own band edges and its own curves, along the line between the two charges' minima. A small v is a vacancy. These missed their lab check: 20 in HSE06, mostly in GaN, were too large by 0.17 eV on average (53% of their mean), as an offset and not a factor, though changes within a host were good to 28%."], "members": [{"member": "(+3/+2)", "note": "r²SCAN's rests on an extended curve.", "HSE06": 1.12, "DD-r²SCAN": 1.17, "HISS": 1.27, "r²SCAN": 0.9}, {"member": "(+2/+1)", "note": "r²SCAN's rests on an extended curve.", "HSE06": 1.13, "DD-r²SCAN": 1.19, "HISS": 1.28, "r²SCAN": 0.91}], "agreement": {"margin": 0.03, "all methods": {"on_each_member's_sign": {"disagree": 0}, "on_each_pair's_order": {"agree": 0, "disagree": 0, "too_close_to_tell": 1}}, "DD-r²SCAN against HSE06": {"on_each_member's_sign": {"disagree": 0}, "on_each_pair's_order": {"agree": 0, "disagree": 0, "too_close_to_tell": 1}, "mean_difference": 0.055, "mean_absolute_difference_as_percent_of_the_mean_size": 4.9, "mean_absolute_difference_in_changes_between_members_as_percent_of_their_mean_size": null}, "HISS against HSE06": {"on_each_member's_sign": {"disagree": 0}, "on_each_pair's_order": {"agree": 0, "disagree": 0, "too_close_to_tell": 1}, "mean_difference": 0.15, "mean_absolute_difference_as_percent_of_the_mean_size": 13.3, "mean_absolute_difference_in_changes_between_members_as_percent_of_their_mean_size": null}, "r²SCAN against HSE06": {"on_each_member's_sign": {"disagree": 0}, "on_each_pair's_order": {"agree": 0, "disagree": 0, "too_close_to_tell": 1}, "mean_difference": -0.22, "mean_absolute_difference_as_percent_of_the_mean_size": 19.6, "mean_absolute_difference_in_changes_between_members_as_percent_of_their_mean_size": null}}}, {"quantity": "the classical barrier to capturing an electron, in eV, where the level is in the gap and the curves give one under 2.5", "methods_and_checks": ["DFT, in supercells of 120 to 224 sites, with the screened hybrid HSE06, r²SCAN with 1/ε∞ of exact exchange (DD-r²SCAN), the middle-range hybrid HISS and plain r²SCAN. Each has its own band edges and its own curves, along the line between the two charges' minima. A small v is a vacancy. These missed their lab check: half of 16 in HSE06 were 0.12 to 2.3 eV where the measured activation energy is under 0.09, so a high one doesn't show that the real capture is slow."], "members": [{"member": "(+3/+2)", "note": "DD-r²SCAN's, HISS's and r²SCAN's rest on an extended curve.", "r²SCAN": 0.0}, {"member": "(+2/+1)", "note": "DD-r²SCAN's and r²SCAN's rest on an extended curve.", "HSE06": 0.0, "DD-r²SCAN": 0.06, "HISS": 0.08, "r²SCAN": 0.06}]}, {"quantity": "the classical barrier to capturing a hole, in eV, where the level is in the gap and the curves give one under 2.5", "methods_and_checks": ["DFT, in supercells of 120 to 224 sites, with the screened hybrid HSE06, r²SCAN with 1/ε∞ of exact exchange (DD-r²SCAN), the middle-range hybrid HISS and plain r²SCAN. Each has its own band edges and its own curves, along the line between the two charges' minima. A small v is a vacancy. These missed their lab check: half of 16 in HSE06 were 0.12 to 2.3 eV where the measured activation energy is under 0.09, so a high one doesn't show that the real capture is slow."], "members": [{"member": "(+3/+2)", "HSE06": 0.04, "DD-r²SCAN": 0.01, "HISS": 0.06}, {"member": "(+2/+1)", "HSE06": 0.02, "DD-r²SCAN": 0.04, "HISS": 0.01, "r²SCAN": 0.0}]}]}